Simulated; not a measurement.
{"formula": "KTl2ReBr8", "space_group": "P2/m", "property": "relaxed structure and formation energy", "method": {"name": "r²SCAN+rVV10", "program": "our DFT code"}, "notes": ["A learned potential took the relaxation's first steps, and DFT finished it. No distortion of lower symmetry was looked for, except any that an order of spins or orbitals brings, so the crystal may be unstable against one.", "The values with spin–orbit coupling rest on a further run, with no atom moved and the spins started along c. All the others leave it out. In our tests on six compounds, our DFT code and VASP differed by 0.01 eV per atom on average in the coupling's effect on the formation energy.", "The hull is built from a list of measured and predicted phases of these elements, in the same method. Most of those were relaxed by a learned potential and then loosely by DFT, which in a few left the potential's cell as it was.", "In our tests the cohesive energies of 22 transition metals missed by 0.4 eV per atom on average, and a compound carries its elements' errors in proportion.", "Without spin–orbit coupling, which lowers free atoms of Tl, Pb, Bi and Po, the cohesive energy is too high.", "The states at the Fermi level are averaged over about 0.1 eV.", "A label such as Br1 counts that element's sites, in the structure's order.", "The formation energy is relative to bcc K, hcp Tl, hcp Re and solid Br₂.", "Our list of phases has no other structure of this formula, so none was compared.", "Without a U, r²SCAN+rVV10 can turn an insulating oxide or halide with moments into a metal.", "The magnetic orders were compared without spin–orbit coupling, which is strong on Re, and can change which is lowest.", "r²SCAN+rVV10 can give a metal moments that are too large, or that the real one lacks, and can choose the wrong order."], "structure": {"cell": {"a": 6.189, "b": 9.207, "c": 7.522, "beta": 112.7}, "sites": [["K", "1a", 0, 0, 0], ["Tl", "2k", 0, 0.2424, 0.5], ["Re", "1b", 0, 0.5, 0], ["Br", "2m", 0.3097, 0, 0.7248], ["Br", "2n", 0.2393, 0.5, 0.8022], ["Br", "4o", 0.2587, 0.3076, 0.2151]], "relaxed_in": "r²SCAN+rVV10", "before_relaxation": {"source": "a calculated one from the Alexandria database", "space_group": "P2/m", "cell": {"a": 6.527, "b": 9.334, "c": 7.83, "beta": 110.58}, "sites": [["K", "1a", 0, 0, 0], ["Tl", "2k", 0, 0.2422, 0.5], ["Re", "1b", 0, 0.5, 0], ["Br", "2m", 0.283, 0, 0.7211], ["Br", "2n", 0.235, 0.5, 0.8095], ["Br", "4o", 0.2392, 0.3103, 0.2043]]}}, "values": {"formation_energy_eV_per_atom": -0.807, "energy_above_hull_meV_per_atom": 89, "cohesive_energy_eV_per_atom": 2.93, "band_gap_eV": 0.0, "states_at_fermi_level_per_eV_per_atom": 0.26, "unenhanced_sommerfeld_coefficient_mJ_per_K2_per_mol_of_atoms": 0.6, "density_g_per_cm3": 5.35, "volume_Å3_per_atom": 32.95, "magnetic_order": "ferromagnetic", "kind_of_order_is_decided_in_this_method": true, "net_moment_μB_per_formula_unit": 2.0, "formation_energy_with_spin_orbit_eV_per_atom": -0.778, "band_gap_with_spin_orbit_eV": 0.0, "states_at_fermi_level_with_spin_orbit_per_eV_per_atom": 0.24, "dimensions_of_bonding": 3, "is_polar": false, "nearest_neighbours_Å": {"Re–Br": 2.47, "Tl–Br": 3.0, "K–Br": 3.32}, "neighbours": {"K": "8 Br (2 at 3.32, 4 at 3.35 and 2 at 3.96 Å)", "Tl": "6 Br (2 at 3.00, 2 at 3.19 and 2 at 3.22 Å) [TlBr₆ octahedron, angles 66 to 98°]", "Re": "6 Br (2 at 2.47 and 4 at 2.51 Å) [ReBr₆ octahedron]", "Br1": "2 Tl at 3.00 Å (96° apart) and 2 K at 3.32 and 3.96 Å", "Br2": "1 Re at 2.47 Å and 2 Tl at 3.22 Å", "Br3": "1 Re at 2.51 Å, 1 Tl at 3.19 Å and 1 K at 3.35 Å"}, "lowest_mixture_of_other_formulas": [{"formula": "Tl2ReBr6", "space_group": "Fm-3m", "share_of_atoms": 0.562, "formation_energy_eV_per_atom": -0.724, "structure_is_from": "our own calculations"}, {"formula": "KTlBr4", "space_group": "Pnna", "share_of_atoms": 0.25, "formation_energy_eV_per_atom": -1.072, "structure_is_from": "the Materials Project"}, {"formula": "K2ReBr6", "space_group": "C2/m", "share_of_atoms": 0.188, "formation_energy_eV_per_atom": -1.178, "structure_is_from": "OQMD"}], "energy_above_that_mixture_meV_per_atom": 89}, "notes_on_the_results": {"notes": ["Through its 6 Br, Tl shares edges with 2 Tl and 2 Re. Through its 6 Br, Re shares edges with 4 Tl. That count leaves out K.", "The crystal's strongest bonds, judged by their lengths, formed layers before its relaxation, and now form a three-dimensional network. A bond that joins them, K–Br, has shortened from 4.41 to 3.96 Å.", "Its Fermi level lies about 0.4 eV below a gap of about 0.3 eV, with 1 hole between them for every 12 atoms."], "on_the_method": {"known_error": "On compounds with a large volume per atom in our tests, it missed measured formation enthalpies by 0.06 eV per atom and volumes by 1.7% on average. Its competing phases and elements may have used any of our builds. Put on one zero, their energies agreed within 0.13 meV per atom in nine of ten, but about one magnetic run in fifty ended in another state."}}, "run_times": {"relaxation_and_ground_state": ["The learned potential PET-MAD, first guess at the structure, which DFT may not use (12 atoms): 14 s on 4 vCPUs (AMD EPYC).", "Our DFT code, r²SCAN+rVV10 single point, 2 runs (12 atoms): 9 s (72 k-points, light settings) and 20 s (24 k-points, spin-polarised) on 4 vCPUs (Intel Xeon).", "Our DFT code, r²SCAN+rVV10 single point, 21 runs (spin-polarised, light settings): from 8 s (12 atoms, 72 k-points) to 35 s (24 atoms, 36 k-points) on 16 vCPUs, summing to 5.8 min.", "Our DFT code, r²SCAN+rVV10 relaxation, 5 runs (spin-polarised): from 29 s (12 atoms, 252 k-points, 2 steps) to 6.7 min (48 atoms, 84 k-points, 6 steps) on 16 vCPUs (Intel Xeon), summing to 11 min.", "Our DFT code, r²SCAN+rVV10 single point with band energies, 3 runs (12 atoms, 336 k-points, spin-polarised): from 39 s (bands at 197 k-points) to 58 s (bands at 36 k-points) on 16 vCPUs (Intel Xeon), summing to 2.4 min.", "Our DFT code, r²SCAN+rVV10 single point with density of states (12 atoms, 48 k-points, 384-point k-mesh for the density of states, spin-polarised): 37 s on 16 vCPUs (Intel Xeon).", "Our DFT code, r²SCAN+rVV10+SOC single point with density of states (12 atoms, 48 k-points, 384-point k-mesh for the density of states): 65 s on 16 vCPUs (Intel Xeon).", "Together these used 5.6 vCPU-hours."]}}